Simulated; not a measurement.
{"material": "P-62m Pt₂Ge(10-10) on Cmc2₁ MoP₂(021)", "family": "joints between two conductors", "design": {"substrate": "MoP2", "film": "Pt2Ge", "fit": 1}, "method": "One abrupt interface between two stoichiometric slabs in vacuum, at 0 K, with the film strained to the substrate. Indices are on the axes of each space group's standard setting. Each crystal was relaxed beforehand in r²SCAN+rVV10 in VASP. The learned potential PET-MAD ranked its faces and endings, and with D3 chose the arrangement, and but for magnetic metals and some other magnets set the film's thinning and inner displacements and each slab's far face, which DFT holds as they are. r²SCAN+rVV10 in our DFT code (PAW, 480 eV, dipole correction) relaxed up to 6 Å on each side of the interface, and the same atoms of each slab alone, for up to three pairs of endings. The values are those of the pair with the highest work of separation less the cost of its two cuts, which is the potential's less what the bare slabs gain in DFT.", "check_against_measurements": {"summary": "The works were compared with published values for 30 pairs. The 6 pairs of solid elements, whose values rest on estimated surface energies, were 0.27 J/m² off (root mean square), but the 24 of a metal on a carbide, nitride or boride, mostly measured as liquid drops and then raised by 28% (the median by which the solid metals' calculated surface energies exceed their liquids' measured surface tensions), were 1.3 J/m² too high on average, and their differences hardly beat predicting none (1.15 against 1.26 J/m²). The work functions of 41 faces, nearly all of elements, were 0.31 eV off, and 0.11 eV too low on average. Works between other compounds, and the distance, are unchecked. About a fifth of the library was added after this comparison: most of its magnets, ordered alloys and semimetals, every crystal of over 24 atoms, and those with Pr, Nd or a noble gas.", "properties": {"work of separation": {"bar": "missed, with an error in a change of 1.18 J/m², against a bar of 0.45 and 1.44 for predicting no change", "least_change_taken_as_resolved": "1.45 J/m²"}, "contact potential": {"bar": "missed, with an error in a change of 0.41 eV, against a bar of 0.30 and 0.82 for predicting no change", "least_change_taken_as_resolved": "0.45 eV"}}}, "warnings": ["Nothing tests how far the two crystals would react in time, or whether this interface could be grown. Other faces, endings or oxygen contents can give very different values."], "caution": "Some of these results are doubtful; see the notes after them.", "substrate": {"formula": "MoP2", "space_group": "Cmc2_1", "lattice_lengths_A": [3.156, 11.183, 4.99], "face": "(021)", "cells_in_the_ending": 1, "outer_planes_before_relaxing": "P, Mo at 0.8 Å, Mo at 1.2 Å, P at 1.6 Å", "on_the_relaxed_bare_face": "each element's outermost atom lies at a depth of 0.0 Å for P and 0.8 Å for Mo", "bare_work_function_eV": 4.78}, "film": {"formula": "Pt2Ge", "space_group": "P-62m", "lattice_lengths_A": [6.712, 6.712, 3.548], "face": "(10-10)", "cells_in_the_ending": 1, "outer_planes_before_relaxing": "PtGe, Pt at 0.6 Å, Pt₂Ge at 2.2 Å", "on_the_relaxed_bare_face": "each element's outermost atom lies at a depth of 0.0 Å for Ge and 0.1 Å for Pt", "note": "The lattice lengths are the unstrained crystal's, and the bare levels the strained film's.", "bare_work_function_eV": 5.09}, "fit": "3 cells of Pt₂Ge(10-10) on 3 of MoP₂(021), with [1-21-3] along [1-12], in 70.9 Å² and 126 atoms; the film is strained by +3.6% and −4.1% in the plane and +1.0% along its normal", "values": {"work_of_separation_J_per_m2": 2.99, "shortest_distance_across_A": 2.29, "contact_potential_eV": 0.31}, "standard_errors": {}, "definitions": {"work_of_separation_J_per_m2": "The energy to part the interface into two relaxed slabs, with the film still strained.", "shortest_distance_across_A": "The shortest distance between an atom of the substrate and one of the film.", "contact_potential_eV": "The film's work function less the substrate's, on the bare faces that join."}, "search": ["the learned potential PET-MAD, with D3's dispersion, relaxed 32 placings, and has a work of separation of 2.95 J/m² for this one", "MoP₂ ends, before relaxing and in one cell of its face, in P, Mo at 0.8 Å, Mo at 1.2 Å, P at 1.6 Å", "Pt₂Ge ends, before relaxing and in one cell of its face, in PtGe, Pt at 0.6 Å, Pt₂Ge at 2.2 Å"], "other_endings": [], "bonding": "shortest distance across 2.29 Å (Pt–P, the film's atom first); contacts within 1.17 times their covalent radii and 0.7 Å of both atoms' shortest: Pt–P 11.3 per nm² at 2.29–2.76 Å, Ge–Mo 2.8 per nm² at 2.65–2.97 Å, Pt–Mo 9.9 per nm² at 2.80–3.01 Å", "structure": {"cell_A": [[-1.578, 7.494, 0.0], [-9.467, 0.0, 0.0], [0.0, 0.0, 38.4]], "symbols": "P P P Mo Mo P P P P Mo Mo P P P P Mo Mo P P P P Mo Mo P P P P Mo Mo P P P P Mo Mo P P P P Mo Mo P P P P Mo Mo P P P P Mo Mo P P P P Mo Mo P P P P Mo Mo P P P P Mo Mo P Pt Ge Pt Pt Pt Ge Pt Ge Pt Pt Ge Pt Pt Pt Ge Pt Ge Pt Pt Ge Pt Pt Pt Ge Pt Ge Pt Pt Ge Pt Pt Pt Ge Pt Ge Pt Pt Ge Pt Pt Pt Ge Pt Ge Pt Pt Ge Pt Pt Pt Ge Pt Ge Pt", "substrate_atoms": 72, "positions_from_the_learned_potential_A": [[-4.73, 3.78, 6.63], [-4.73, 5.94, 6.51], [-4.73, 0.74, 7.82], [-3.15, 2.58, 8.09], [-3.15, 5.81, 8.49], [-4.73, 4.06, 9.3], [-4.73, 6.86, 10.08], [-3.16, 1.5, 10.32], [-4.73, 4.0, 11.44], [-3.16, 5.9, 11.77], [-4.73, 1.63, 12.24], [-4.73, 7.37, 13.01], [-3.16, 2.69, 13.84], [-3.16, 4.84, 14.04], [-4.74, 7.33, 15.16], [-4.74, 1.74, 15.49], [-4.73, 4.95, 15.95], [-3.15, 3.2, 16.72], [-3.13, 6.05, 17.53], [-4.79, 0.7, 17.74], [-3.2, 3.16, 18.97], [-4.73, 5.12, 19.1], [-3.2, 0.73, 19.6], [-3.14, 6.52, 20.4], [-1.57, 3.78, 6.63], [-1.57, 5.94, 6.51], [-1.58, 0.74, 7.82], [-9.46, 2.58, 8.09], [-9.46, 5.81, 8.49], [-1.57, 4.06, 9.3], [-1.58, 6.86, 10.08], [-9.47, 1.5, 10.32], [-1.58, 4.0, 11.44], [-9.47, 5.9, 11.77], [-1.58, 1.63, 12.24], [-1.58, 7.37, 13.01], [-9.47, 2.69, 13.84], [-9.47, 4.84, 14.04], [-1.58, 7.33, 15.16], [-1.58, 1.73, 15.48], [-1.58, 4.95, 15.94], [-9.47, 3.2, 16.71], [-9.48, 6.04, 17.5], [-1.58, 0.7, 17.77], [-9.43, 3.15, 18.89], [-1.56, 5.1, 19.13], [-9.44, 0.77, 19.64], [-9.43, 6.51, 20.37], [-7.88, 3.78, 6.63], [-7.89, 5.94, 6.51], [-7.89, 0.74, 7.82], [-6.31, 2.58, 8.09], [-6.31, 5.81, 8.49], [-7.89, 4.06, 9.3], [-7.89, 6.86, 10.08], [-6.31, 1.5, 10.32], [-7.89, 4.0, 11.44], [-6.31, 5.9, 11.77], [-7.89, 1.63, 12.24], [-7.89, 7.37, 13.01], [-6.31, 2.69, 13.84], [-6.31, 4.84, 14.04], [-7.89, 7.33, 15.16], [-7.89, 1.73, 15.49], [-7.89, 4.95, 15.94], [-6.3, 3.21, 16.75], [-6.31, 6.04, 17.5], [-7.9, 0.7, 17.76], [-6.39, 3.16, 19.0], [-7.92, 5.09, 19.09], [-6.32, 0.77, 19.59], [-6.34, 6.46, 20.32], [-0.45, 0.14, 31.84], [-4.81, 2.61, 31.89], [-3.25, 0.66, 31.52], [-3.1, 3.38, 30.13], [-3.25, 6.31, 29.68], [-1.55, 1.44, 29.89], [-3.53, 0.98, 28.26], [-1.71, 5.77, 27.91], [-0.76, 0.66, 27.54], [-2.59, 2.92, 26.23], [-2.69, 0.21, 26.02], [-2.85, 5.75, 25.72], [-0.87, 0.42, 23.99], [-3.66, 1.5, 24.18], [-10.5, 5.85, 23.71], [-2.9, 4.89, 21.99], [-2.46, 0.73, 22.17], [-1.76, 2.71, 20.91], [-4.66, 5.14, 31.84], [-7.44, 0.11, 31.89], [-7.46, 5.66, 31.52], [-5.73, 0.88, 30.13], [-5.88, 3.81, 29.68], [-5.76, 6.44, 29.89], [-7.73, 5.97, 28.26], [-4.34, 3.27, 27.91], [-4.96, 5.65, 27.54], [-5.26, 0.23, 26.19], [-6.96, 5.12, 26.02], [-5.49, 3.19, 25.69], [-4.95, 6.04, 23.53], [-7.75, 6.13, 23.98], [-3.66, 3.99, 24.15], [-4.86, 2.91, 20.89], [-6.29, 4.38, 22.27], [-4.96, 0.41, 22.07], [-7.29, 2.64, 31.84], [-2.18, 5.11, 31.89], [-10.09, 3.16, 31.52], [-9.93, 5.87, 30.13], [-8.51, 1.31, 29.68], [-8.39, 3.94, 29.89], [-0.9, 3.48, 28.26], [-6.97, 0.77, 27.91], [-7.59, 3.15, 27.54], [-9.54, 5.32, 26.02], [-9.55, 2.68, 25.92], [-8.1, 0.69, 25.67], [-7.71, 3.11, 23.94], [-1.14, 3.28, 23.7], [-6.17, 1.23, 24.07], [-7.9, 0.25, 22.33], [-8.99, 2.31, 21.8], [-8.81, 4.72, 21.83]], "relaxed_positions_A": [[-4.73, 3.78, 6.63], [-4.73, 5.94, 6.51], [-4.73, 0.74, 7.82], [-3.15, 2.58, 8.09], [-3.15, 5.81, 8.49], [-4.73, 4.06, 9.3], [-4.73, 6.86, 10.08], [-3.16, 1.5, 10.32], [-4.73, 4.0, 11.44], [-3.16, 5.9, 11.77], [-4.73, 1.63, 12.24], [-4.73, 7.37, 13.01], [-3.16, 2.69, 13.84], [-3.16, 4.84, 14.04], [-4.74, 7.32, 15.17], [-4.74, 1.74, 15.49], [-4.74, 4.95, 15.96], [-3.14, 3.19, 16.73], [-3.14, 6.03, 17.54], [-4.78, 0.68, 17.77], [-3.24, 3.13, 18.91], [-4.74, 5.07, 19.14], [-3.17, 0.75, 19.63], [-3.16, 6.5, 20.41], [-1.57, 3.78, 6.63], [-1.57, 5.94, 6.51], [-1.58, 0.74, 7.82], [-9.46, 2.58, 8.09], [-9.46, 5.81, 8.49], [-1.57, 4.06, 9.3], [-1.58, 6.86, 10.08], [-9.47, 1.5, 10.32], [-1.58, 4.0, 11.44], [-9.47, 5.9, 11.77], [-1.58, 1.63, 12.24], [-1.58, 7.37, 13.01], [-9.47, 2.69, 13.84], [-9.47, 4.84, 14.04], [-1.58, 7.32, 15.16], [-1.58, 1.73, 15.49], [-1.58, 4.95, 15.95], [-9.48, 3.2, 16.76], [-9.47, 6.04, 17.53], [-1.57, 0.67, 17.78], [-9.41, 3.11, 18.94], [-1.58, 5.09, 19.12], [-9.43, 0.71, 19.68], [-9.44, 6.47, 20.42], [-7.88, 3.78, 6.63], [-7.89, 5.94, 6.51], [-7.89, 0.74, 7.82], [-6.31, 2.58, 8.09], [-6.31, 5.81, 8.49], [-7.89, 4.06, 9.3], [-7.89, 6.86, 10.08], [-6.31, 1.5, 10.32], [-7.89, 4.0, 11.44], [-6.31, 5.9, 11.77], [-7.89, 1.63, 12.24], [-7.89, 7.37, 13.01], [-6.31, 2.69, 13.84], [-6.31, 4.84, 14.04], [-7.89, 7.32, 15.16], [-7.89, 1.74, 15.49], [-7.89, 4.94, 15.95], [-6.31, 3.2, 16.76], [-6.33, 6.02, 17.53], [-7.91, 0.68, 17.79], [-6.39, 3.14, 18.97], [-7.93, 5.07, 19.12], [-6.32, 0.76, 19.65], [-6.33, 6.5, 20.31], [-0.37, 0.14, 31.91], [-4.73, 2.61, 31.96], [-3.17, 0.66, 31.59], [-3.01, 3.37, 30.21], [-3.17, 6.3, 29.76], [-1.47, 1.44, 29.97], [-3.44, 0.97, 28.34], [-1.63, 5.76, 27.99], [-0.67, 0.65, 27.62], [-2.55, 2.95, 26.3], [-2.62, 0.24, 26.06], [-2.77, 5.81, 25.74], [-0.76, 0.6, 23.97], [-3.57, 1.54, 24.21], [-10.29, 6.12, 23.96], [-3.12, 4.69, 21.84], [-2.41, 0.85, 22.16], [-1.58, 2.79, 20.77], [-4.58, 5.14, 31.91], [-7.36, 0.11, 31.96], [-7.38, 5.65, 31.59], [-5.64, 0.87, 30.21], [-5.8, 3.81, 29.76], [-5.67, 6.44, 29.97], [-7.65, 5.97, 28.34], [-4.26, 3.26, 27.99], [-4.88, 5.65, 27.62], [-5.18, 0.25, 26.26], [-6.85, 5.15, 26.06], [-5.41, 3.2, 25.77], [-4.85, 6.09, 23.53], [-7.68, 6.15, 24.04], [-3.65, 4.05, 24.16], [-5.06, 2.9, 20.96], [-6.4, 4.55, 22.24], [-4.91, 0.43, 22.1], [-7.21, 2.64, 31.91], [-2.1, 5.11, 31.96], [-10.01, 3.16, 31.59], [-9.85, 5.87, 30.21], [-8.43, 1.31, 29.76], [-8.3, 3.94, 29.97], [-0.81, 3.47, 28.34], [-6.89, 0.77, 27.99], [-7.51, 3.15, 27.62], [-9.42, 5.36, 26.2], [-9.52, 2.72, 26.0], [-8.03, 0.78, 25.78], [-7.61, 3.18, 23.98], [-1.15, 3.63, 23.93], [-6.09, 1.29, 24.11], [-7.79, 0.31, 22.29], [-9.2, 2.22, 22.22], [-8.97, 4.72, 21.92]], "largest_force_eV_per_A": 0.034}, "notes_on_the_results": {"warnings": ["The joined cell has rearranged, moving an atom of Pt in Pt₂Ge by 1.5 Å, and another search could end elsewhere.", "The crystals have begun to react or mix, and the values include that. These atoms have lost at least half of their shortest bonds to their own crystal, and are bonded to the other: 2 Pt of Pt₂Ge (from Ge to P).", "In the joined cell, through much of the slab of Pt₂Ge, some distances between neighbours have changed by about 0.6 Å beyond any strain, so it may no longer have the structure that is named."]}, "run_times": ["structure search with the learned potential PET-MAD and D3 (126 atoms): 189 s on 16 vCPUs (AMD EPYC).", "r²SCAN+rVV10 relaxation of a slab in our DFT code, 3 runs (54 to 126 atoms): 54 to 292 s each on 16 vCPUs (Intel Xeon).", "r²SCAN+rVV10 single point of a slab in our DFT code, 3 runs (54 to 126 atoms): 38 to 392 s each on 16 vCPUs (Intel Xeon)."]}